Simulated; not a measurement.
{"formula": "K3IrH6", "space_group": "Fm-3m", "property": "relaxed structure and formation energy", "method": {"name": "r²SCAN", "program": "dft", "known_error": "On compounds other than oxides and halides in our tests, it missed measured formation enthalpies by 0.06 eV per atom and volumes by 1.6% on average. Its competing phases and elements may have used any of our builds. Put on one zero, their energies agreed within 0.13 meV per atom in nine of ten, but about one magnetic run in fifty ended in another state."}, "notes": ["A learned potential took the relaxation's first steps, and DFT finished it. No distortion of lower symmetry was looked for, except any that an order of spins or orbitals brings, so the crystal may be unstable against one.", "The values with spin–orbit coupling rest on a further run, with no atom moved. All the others leave it out.", "The hull is built from a list of measured and predicted phases of these elements, in the same method. Most of those were relaxed by a learned potential and then loosely by DFT, which in a few left the potential's cell as it was.", "In our tests the cohesive energies of 22 transition metals missed by 0.4 eV per atom on average, and a compound carries its elements' errors in proportion.", "The formation energy leaves out zero-point energy, which matters with so much hydrogen.", "A label such as K1 counts that element's sites, in the structure's order.", "The formation energy is relative to bcc K, fcc Ir and H₂ molecules.", "Our list of phases has no other structure of this formula, so none was compared.", "The gap in r²SCAN is typically 20 to 30% too narrow, by our tests.", "With spin–orbit coupling a gap in r²SCAN is usually too narrow, so it needn't be nearer the real one than the gap without."], "values": {"formation_energy_eV_per_atom": -0.468, "energy_above_hull_meV_per_atom": 0, "cohesive_energy_eV_per_atom": 2.84, "band_gap_eV": 3.66, "gap_is_direct": true, "least_direct_gap_eV": 3.66, "density_g_per_cm3": 3.62, "volume_Å3_per_atom": 14.46, "magnetic_order": "none", "formation_energy_with_spin_orbit_eV_per_atom": -0.466, "band_gap_with_spin_orbit_eV": 3.34, "least_direct_gap_with_spin_orbit_eV": 3.35, "dimensions_of_bonding": 3, "is_polar": false, "nearest_neighbours_Å": {"Ir–H": 1.67, "K–H": 2.5}, "neighbours": {"K1": "6 H at 2.50 Å [KH₆ octahedron]", "K2": "12 H at 2.97 Å [distorted KH₁₂ cuboctahedron]", "Ir": "6 H at 1.67 Å [IrH₆ octahedron]", "H": "1 Ir at 1.67 Å and 5 K (1 at 2.50 and 4 at 2.97 Å)"}, "shortest_distances_of_other_pairs_Å": {"K–K": 3.61, "K–Ir": 3.61}, "lowest_mixture_of_other_formulas": [{"formula": "K4IrH6", "space_group": "Im-3m", "share_of_atoms": 0.6, "formation_energy_eV_per_atom": -0.357, "structure_is_from": "Alexandria"}, {"formula": "K2IrH7", "space_group": "Imm2", "share_of_atoms": 0.273, "formation_energy_eV_per_atom": -0.407, "structure_is_from": "our own calculations"}, {"formula": "K3Ir2H9", "space_group": "P6_3/mmc", "share_of_atoms": 0.127, "formation_energy_eV_per_atom": -0.403, "structure_is_from": "Alexandria"}], "energy_above_that_mixture_meV_per_atom": -91}, "structure": {"cell": {"a": 8.332}, "sites": [["K", "4a", 0, 0, 0], ["K", "8c", 0.25, 0.25, 0.25], ["Ir", "4b", 0.5, 0.5, 0.5], ["H", "24e", 0.2995, 0, 0]], "relaxed_in": "r²SCAN", "before_relaxation": {"source": "a calculated one from the Alexandria database", "space_group": "Fm-3m", "cell": {"a": 8.337}, "sites": [["K", "4a", 0, 0, 0], ["K", "8c", 0.25, 0.25, 0.25], ["Ir", "4b", 0.5, 0.5, 0.5], ["H", "24e", 0.298, 0, 0]]}}, "notes_on_the_results": {"notes": ["The relaxed crystal is itself among the listed phases, one from OQMD.", "No moments survive from a start with parallel spins.", "The band gap is direct, at X. The valence bands are as high at W, to within 0.01 eV."]}, "run_times": {"relaxation_and_ground_state": ["The learned potential PET-MAD, first guess at the structure, which DFT may not use (10 atoms): 13 s on 4 vCPUs (AMD EPYC).", "r²SCAN single point, 3 runs (10 atoms): from 3 s (4×4×4 k-mesh, spin-polarised) to 4 s (4×4×4 k-mesh) on 4 vCPUs (AMD EPYC), summing to 11 s.", "r²SCAN relaxation (10 atoms, 4×4×4 k-mesh, 4 steps): 4 s on 4 vCPUs (AMD EPYC).", "r²SCAN single point with band energies, 2 runs (10 atoms, 4×4×4 k-mesh): 5 s (bands at 33 k-points) and 5 s (bands at 14 k-points) on 4 vCPUs (AMD EPYC).", "r²SCAN+SOC single point with band energies (10 atoms, 4×4×4 k-mesh, bands at 10 k-points): 5 s on 4 vCPUs (AMD EPYC).", "r²SCAN+SOC single point with band energies (10 atoms, 4×4×4 k-mesh, with a search for the band edges over many further k-points): 4 s on 16 vCPUs (AMD EPYC).", "Together these used 3.9 vCPU-minutes."]}}